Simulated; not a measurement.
{"formula": "CuInHfSe4", "space_group": "Imma", "property": "spin–orbit splittings at the band edges", "method": {"name": "r²SCAN with spin–orbit coupling", "program": "dft", "known_error": "In our tests on 11 semiconductors with no atom heavier than tellurium, r²SCAN's split-off energies were typically 5% under the measured ones (in Carrier and Wei, arXiv:cond-mat/0403409), while its gaps are usually too narrow, and its spin splittings have had only one test against measurement (Sakano et al., arXiv:1205.3005)."}, "notes": ["The bands, and so the gap, were made self-consistent with spin–orbit coupling, with no atom moved.", "The crystal has an inversion, which with time reversal keeps every level twofold, so no band's spins are split.", "The remaining notes are on the crystal's structure and ground state.", "r²SCAN puts Cu's and Ag's filled d levels too high, so such a compound's gap is typically 0.6 to 1.1 eV too narrow, and can close."], "structure": {"cell": {"a": 7.647, "b": 7.762, "c": 11.225}, "sites": [["Cu", "4e", 0, 0.25, 0.6196], ["In", "4a", 0, 0, 0], ["Hf", "4c", 0.25, 0.25, 0.25], ["Se", "8h", 0, 0.0081, 0.2543], ["Se", "8i", 0.2476, 0.25, 0.0094]], "relaxed_in": "r²SCAN", "starting_structure": "a calculated one from the Alexandria database"}, "values": {"r²SCAN_gap_without_the_coupling_eV": 0.33, "r²SCAN_gap_with_the_coupling_eV": 0.27, "valence_top_at": "Γ", "conduction_bottom_at": "Γ", "valence_split_off_energy_eV": 0.22, "valence_spin_splitting_meV": 0, "valence_spin_splitting_coefficient_α_eV_Å": 0, "conduction_spin_splitting_meV": 0, "conduction_spin_splitting_coefficient_α_eV_Å": 0}, "ground_state": {"method": "r²SCAN", "program": "dft", "energy_above_hull_meV_per_atom": 58, "magnetic_order": "none"}, "notes_on_the_results": {"notes": ["Without the coupling, the valence edge at Γ has three levels within 163 meV. With it, the second pair of levels there lies 92 meV lower than the first, and the third 301 meV lower. That fits one threefold level which the crystal field has split, with a split-off energy of 223 meV, though the levels' orbitals weren't examined.", "Without the coupling, the conduction edge isn't a threefold level that lies clear of the other bands, so it gets no split-off energy."]}, "run_times": {"this_property": ["r²SCAN+SOC single point with band energies (14 atoms, 48 k-points, with a search for the band edges over many further k-points): 21 s on 16 vCPUs (AMD EPYC)."]}}